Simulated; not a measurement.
{"formula": "Ni2Pt2Cu", "space_group": "Immm", "property": "magnetocrystalline anisotropy and orbital moments", "method": {"name": "r²SCAN with spin–orbit coupling, in the projected form, by second variation, summed by tetrahedra", "program": "dft", "known_error": "On 20 ferromagnetic metals in our tests, given their measured structures and orders, it had the measured easy direction for 16 and the anisotropy constant within a factor of two for 10, but another order can reverse its sign. r²SCAN has no unique form for spins that can tilt. On 60 random magnets with small cells, in the DFT code but with smearing, older PAW data and coarser k-meshes, the spin–orbit part in its multicollinear form, which we trust less, differed from the projected form's by a median of 21%, and had the other sign for 6. In the projected form, second variation came within 10% of self-consistent runs for 56 of the 58 of those that had both."}, "notes": ["The anisotropy field is 2K/M, the magnetic hardness is √(K/μ₀M²), and the bound on the energy product is for a coercivity as large as that field.", "With so heavy an element, second variation can be a third off a self-consistent result.", "The anisotropy is for 0 K, and includes the dipolar energy. We haven't tested the orbital moments against measurements.", "The remaining notes are on the crystal's structure and ground state.", "r²SCAN can give a metal moments that are too large, or that the real one lacks, and can choose the wrong order."], "values": {"anisotropy_constant_MJ_per_m3": 4.52, "anisotropy_energy_meV_per_magnetic_atom": 0.91, "easy_axis": "c", "hard_axis": "a", "direction_is_clear_of_the_k_point_error": true, "anisotropy_field_T": 30, "magnetic_hardness_parameter": 6.2, "bound_on_the_energy_product_kJ_per_m3": 29, "spin_magnetisation_T": 0.38, "orbital_moments_μB": {"spins along c": {"Ni": 0.043, "Pt": 0.053}, "spins along b": {"Ni": 0.037, "Pt": 0.052}}}, "structure": {"cell": {"a": 2.673, "b": 3.691, "c": 13.116}, "sites": [["Ni", "4i", 0, 0, 0.4056], ["Pt", "4i", 0, 0, 0.1911], ["Cu", "2a", 0, 0, 0]], "relaxed_in": "r²SCAN", "starting_structure": "a calculated one from the Alexandria database"}, "ground_state": {"method": "r²SCAN", "program": "dft", "energy_above_hull_meV_per_atom": 94, "magnetic_order": "ferromagnetic"}, "notes_on_the_results": {"notes": ["Spin–orbit coupling is added to the collinear state by second variation. In r²SCAN the spin moments within atomic spheres are Ni 0.90, Pt 0.25 μB.", "The easiest direction is c. Spins along b cost 0.91 meV per magnetic atom more, and along a, the hardest, 1.60. The barrier between the first two is K = 4.52 MJ/m³, to within about 0.30 from the k-points and how they are summed.", "In meV per magnetic atom, the energy along b less that along c is made of +0.79 from spin–orbit coupling in second variation with smearing, +0.12 from removing the smearing and +0.00 from the dipolar fields between the atoms (without a sample's shape). Half the change in each element's spin–orbit energy is Ni +0.00, Pt +0.81, Cu −0.04. That splits what two elements cause together equally between them, and would add up to the first part if second order were exact.", "Orbital moments are means over a site's atoms, projected on orthogonalised (Löwdin) atomic orbitals, in second variation, and positive where parallel to the atom's spin.", "The dipolar part is summed over the spin density of the run without spin–orbit coupling. It leaves out each atom's field on itself, taking an atom to be all the points that lie nearest to it.", "In its projected form, r²SCAN sees the spin density only along the direction that is being tested, so a tilt of the spins away from that direction has no exchange field.", "The finest k-mesh has 18,225 points. The directions' energies are summed on it by tetrahedra, which have no smearing but converge more slowly with the k-mesh. The density, the spin and orbital moments and the elements' shares have a Gaussian smearing of 0.1 eV. The PAW data and the cutoff, of 627 eV, are the defaults of the DFT code."]}, "run_times": {"this_property": ["r²SCAN single point (5 atoms, 675 k-points, spin-polarised): 72 s on 4 vCPUs (Intel Xeon).", "NumPy and SciPy, dipolar sum over the spin density: 5 s on 4 vCPUs (Intel Xeon).", "r²SCAN single point with force-theorem magnetic anisotropy, continued from the converged state, 2 runs (5 atoms, 675 k-points, spin-polarised): 6.9 min (5,400-point k-mesh for the non-self-consistent bands) and 19 min (18,225-point k-mesh for the non-self-consistent bands) on 4 vCPUs (Intel Xeon).", "Together these used 1.8 vCPU-hours."]}}